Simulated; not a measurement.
{"material": "ZrO2 with Ba on 3.12% of the cation sites and compensating vacancies on 1.56% of the O sites, as a (001) film at 0% biaxial strain", "series": ["Fluorite oxides with 1 Ba on cation sites and 1 anion vacancy, in a cell of 32 formula units, as a (001) film at 0% strain: the host changes", "ZrO2 with 1 X on cation sites and 1 anion vacancy, in a cell of 32 formula units, as a (001) film at 0% strain: the element X changes", "ZrO2 with n Ba on cation sites and n anion vacancies, in a cell of 32 formula units, as a (001) film at 0% strain: the number n changes", "ZrO2 with 1 Ba on cation sites and 1 anion vacancy, in a cell of 32 formula units, as a (001) film: the strain changes"], "method": "Plane-wave PAW DFT in our DFT code, with static nuclei, in a neutral periodic cell of 32 formula units, Zr31BaO63. Structures were searched with the learned potential PET-MAD, which also proposed the steps, and relaxed on r²SCAN+rVV10's forces at the k-point (¼, ¼, ¼). Values in r²SCAN, PBEsol and LDA are each relaxed again in that functional, on its own lattice, and HSE06's are single points on the r²SCAN+rVV10 structures. Energies, gaps and charges are taken on four k-points that include Γ, after a search for lower electronic states, which also tries spin in the main method, and in the others if the gap is narrow. A gap is between the last filled and the first empty level there, a defect's included. The smooth cutoff is centred at 570 eV, or 510 eV in HSE06. The film is a bulk cell with no surfaces, whose plane is held at this strain from the same composition's stress-free polar phase (positive is tensile). It can stretch and shear out of that plane. The polar phase's long axis is a, its polar and spacer layers alternate along b, and its polar axis is c. Space groups are those of the pure oxides. The starting state was tested for a plateau by relaxing its atoms further, towards 0.001 eV/Å, and then its cell if they moved, and any fall of over 0.5 meV per formula unit was kept. The reversed states and any minimum on a route weren't tested so. The cations are in one fixed quasi-random arrangement. Coordinations are Hoppe's effective ones, with their weighted bond lengths. The dopants' and vacancies' sites aren't searched again in the reversed state, so it can differ in energy. Uniform reversal is a climbing elastic band on which the rows of anions along c are held in step, as is the ions' net shift along a and b. The atoms are otherwise free. A barrier is its top over the starting state. That top wasn't tested for a second unstable direction, so a lower way may lie beside it. The polarisation is half the charge that a reversal moves along c, by Berry phases. Those phases, and the images' and the reversed state's energies, are at (¼, ¼, ¼). The steepest slope is the field along c at which the band's own path would run downhill throughout. Nothing is relaxed in a field, so it only estimates the intrinsic coercive field. Real films switch by nuclei and moving walls, at lower fields. The free path holds no atoms, and its barrier depends on the cell's size. It was searched with PET-MAD, on which its way between the saddles rests. The other methods have only the saddle that is highest in the main one.", "known_errors": ["The checks against measurements give mean differences, for r²SCAN+rVV10 unless another method is named. Our marks were set beforehand. A value's is in brackets, and changes between compositions or stresses have to be within 50% of their size, with 80% going the right way.", "The polarisation by the tetragonal route, against spontaneous ones inferred from Y-doped HfO2 films: 12% off on 3 values (mark 20%). This met our marks.", "That polarisation, against √3 times the remanent one of (111) HfO2 films with Ce, Y or Zr: 2.1 times as large on 5 values (mark 20%); the changes are 46% off; 2 of 2 go the right way. This missed our marks. A remanent value counts only the part of a film that is polar and switches.", "The steepest slope of a uniform reversal's energy against its polarisation, on the route where it's least, against the coercive fields along c of (111) HfO2 films with Ce, Y or Zr: 7.7 times as large on 5 values (mark 50%). This missed our marks. Films switch by nuclei and moving walls.", "Barriers have no measured values. Other dopants weren't checked, nor the effects of vacancies or strain.", "VASP's r²SCAN+rVV10 differs by 4% on 22 barriers (of 74 meV per formula unit on average).", "In undoped crystals, on 24 barriers (of 106 meV per formula unit on average), the differences from the RPA are 5% for r²SCAN+rVV10, 7% for r²SCAN, 5% for PBEsol, 9% for LDA and 12% for HSE06.", "The free path is searched twice, the second time harder, and the lower sound one is kept. ", "Our DFT code warns that the Berry phases' mesh is coarse, but 2×2×4 k-points changed 15 polarisations by 0.3% at most.", "Another quasi-random arrangement of the dopants changed 48 uniform barriers by 11% on average, and 37 meV per formula unit at most."], "starting_state": {"r²SCAN+rVV10": {"a_b_c_A": [5.291, 5.062, 5.11], "angles_deg": [90.1, 90.2, 90.0], "volume_per_cation_site_A3": 34.22, "by_element": {"Ba": {"coordination": 7.0, "bond_A": 2.6, "bader_charge_e": 1.53}, "Zr": {"coordination": 6.6, "bond_A": 2.144, "bader_charge_e": 2.68}, "O": {"coordination": 3.3, "bond_A": 2.143, "bader_charge_e": -1.34}}, "mean_anion_shifts_from_fluorite_A": {"tetragonal_along_a": 0.356, "polar_along_c": 0.29, "antipolar_along_c": 0.285}, "mean_stress_in_the_plane_GPa": 0.0}, "gap_eV": {"r²SCAN+rVV10": 4.22, "HSE06": 5.29}}, "uniform_reversal": {"by the tetragonal structure": {"motion": "The threefold oxygens go back through their fluorite sites, and the same layers end polar.", "no_band_to_a_reversed_state": "In r²SCAN+rVV10 the reversed state relaxed to a structure nearer to the tetragonal phase. It ended 0.20 Å rms from the pure tetragonal phase, with 1 atom over 0.7 Å from its sites, and 11% of the way to the polar phase.", "barrier_to_the_tetragonal_phase_meV_per_formula_unit": {"r²SCAN+rVV10": 40.1, "HSE06": 37.7}, "r²SCAN+rVV10": {"tetragonal_minimum": "yes", "anions'_mean_travel_against_the_cations_A": 0.276, "effective_charge_of_an_anion_over_that_travel_e": -1.97, "images": {"charge_switched_uC_per_cm2": [0.0, 6.7, 14.0, 22.4, 32.5, 40.4, 50.2], "energy_meV_per_formula_unit": [0.0, 6.4, 20.2, 33.9, 39.9, 37.1, 33.2], "largest_force_left_eV_per_A": 0.03}}, "top": {"r²SCAN+rVV10": {"a_b_c_A": [5.291, 5.062, 5.12], "angles_deg": [90.5, 90.4, 90.0], "volume_per_cation_site_A3": 34.28, "by_element": {"Ba": {"coordination": 7.1, "bond_A": 2.585, "bader_charge_e": 1.53}, "Zr": {"coordination": 6.2, "bond_A": 2.134, "bader_charge_e": 2.69}, "O": {"coordination": 3.1, "bond_A": 2.136, "bader_charge_e": -1.35}}, "mean_anion_shifts_from_fluorite_A": {"tetragonal_along_a": 0.306, "polar_along_c": 0.106, "antipolar_along_c": 0.091}, "mean_stress_in_the_plane_GPa": -0.4}, "gap_eV": {"r²SCAN+rVV10": 4.42, "HSE06": 5.52}}}, "with the layers changing roles": {"motion": "The spacer layers turn polar as the polar ones turn into spacers. Halfway is the Pbcn structure, or the tetragonal one where the antipolar shift vanishes.", "barrier_meV_per_formula_unit": {"r²SCAN+rVV10": 55.3, "r²SCAN": 50.6, "PBEsol": 51.7, "LDA": 53.2, "HSE06": 49.1}, "polarisation_uC_per_cm2": {"r²SCAN+rVV10": 48.7, "r²SCAN": 46.5, "PBEsol": 49.2, "LDA": 51.5}, "steepest_slope_as_a_field_there_and_back_MV_per_cm": {"r²SCAN+rVV10": [9.6, 7.6], "r²SCAN": [9.3, 7.0], "PBEsol": [9.4, 7.3], "LDA": [9.1, 7.2]}, "reversed_state's_energy_meV_per_formula_unit": {"r²SCAN+rVV10": 29.2, "r²SCAN": 26.4, "PBEsol": 26.9, "LDA": 29.8}, "antipolar_shift_near_halfway_A": {"r²SCAN+rVV10": 0.03, "r²SCAN": 0.03, "PBEsol": 0.03, "LDA": 0.03}, "r²SCAN+rVV10": {"anions'_mean_travel_against_the_cations_A": 0.536, "effective_charge_of_an_anion_over_that_travel_e": -1.97, "images": {"charge_switched_uC_per_cm2": [0.0, 2.8, 6.5, 12.0, 18.9, 27.8, 36.7, 50.4, 63.3, 72.1, 81.2, 89.5, 97.3], "energy_meV_per_formula_unit": [0.0, 1.2, 5.6, 15.7, 29.7, 41.7, 44.8, 43.4, 51.0, 55.1, 49.1, 36.3, 29.2], "largest_force_left_eV_per_A": 0.03}}, "top": {"r²SCAN+rVV10": {"a_b_c_A": [5.291, 5.062, 5.131], "angles_deg": [90.5, 89.1, 90.0], "volume_per_cation_site_A3": 34.36, "by_element": {"Ba": {"coordination": 6.8, "bond_A": 2.556, "bader_charge_e": 1.54}, "Zr": {"coordination": 6.2, "bond_A": 2.13, "bader_charge_e": 2.69}, "O": {"coordination": 3.1, "bond_A": 2.132, "bader_charge_e": -1.35}}, "mean_anion_shifts_from_fluorite_A": {"tetragonal_along_a": 0.314, "polar_along_c": -0.099, "antipolar_along_c": 0.126}, "mean_stress_in_the_plane_GPa": -1.3}, "gap_eV": {"r²SCAN+rVV10": 4.28, "HSE06": 5.38}}}, "across the cation planes": {"motion": "The threefold oxygens go on through a plane of cations, by the Pbcm structure. That moves charge the opposite way to the other two routes.", "barrier_meV_per_formula_unit": {"r²SCAN+rVV10": 128.0, "r²SCAN": 139.5, "PBEsol": 131.7, "LDA": 129.3, "HSE06": 158.2}, "polarisation_uC_per_cm2": {"r²SCAN+rVV10": 63.3, "r²SCAN": 64.8, "PBEsol": 63.4, "LDA": 63.2}, "steepest_slope_as_a_field_there_and_back_MV_per_cm": {"r²SCAN+rVV10": [15.0, 14.3], "r²SCAN": [15.9, 15.1], "PBEsol": [16.0, 15.1], "LDA": [16.2, 15.3]}, "reversed_state's_energy_meV_per_formula_unit": {"r²SCAN+rVV10": -0.1, "r²SCAN": -0.1, "PBEsol": -0.1, "LDA": -0.1}, "r²SCAN+rVV10": {"anions'_mean_travel_against_the_cations_A": 0.677, "effective_charge_of_an_anion_over_that_travel_e": -2.03, "images": {"charge_switched_uC_per_cm2": [0.0, 8.0, 18.5, 31.3, 46.1, 62.6, 79.6, 95.0, 108.1, 118.5, 126.6], "energy_meV_per_formula_unit": [0.0, 7.7, 33.7, 74.3, 112.3, 127.7, 111.6, 73.3, 33.3, 7.8, -0.1], "largest_force_left_eV_per_A": 0.08}}, "top": {"r²SCAN+rVV10": {"a_b_c_A": [5.291, 5.062, 5.006], "angles_deg": [90.6, 90.0, 90.0], "volume_per_cation_site_A3": 33.52, "by_element": {"Ba": {"coordination": 7.3, "bond_A": 2.625, "bader_charge_e": 1.52}, "Zr": {"coordination": 6.1, "bond_A": 2.128, "bader_charge_e": 2.67}, "O": {"coordination": 3.0, "bond_A": 2.118, "bader_charge_e": -1.34}}, "mean_anion_shifts_from_fluorite_A": {"tetragonal_along_a": 0.361, "polar_along_c": 0.612, "antipolar_along_c": 0.611}, "mean_stress_in_the_plane_GPa": 0.8}, "gap_eV": {"r²SCAN+rVV10": 3.85, "HSE06": 4.9}}}}, "easiest_uniform_route": {"r²SCAN+rVV10": "with the layers changing roles", "r²SCAN": "with the layers changing roles", "PBEsol": "with the layers changing roles", "LDA": "with the layers changing roles", "HSE06": "with the layers changing roles"}, "lowest_free_path_found": {"search": "PET-MAD relaxed 8 paths, towards 2 reversed states. The one that was kept, by its r²SCAN+rVV10 top, began as the route across the cation planes, taken by single rows of oxygen. It has 7 high summits in PET-MAD, of which r²SCAN+rVV10 refined 1.", "barrier_meV_per_formula_unit": {"r²SCAN+rVV10": 35.5, "r²SCAN": 35.4, "PBEsol": 31.9, "LDA": 34.8, "HSE06": 37.8}, "PET-MAD": {"deepest_well_on_the_way_under_both_polar_states_meV_per_formula_unit": 26}, "r²SCAN+rVV10": {"barrier_eV_per_cell": 1.14, "barrier_over_the_lowest_uniform_one": 0.64, "rows_of_oxygen_at_the_top": {"under a fifth of the way": 5, "on their way": 3, "over four fifths of the way": 0}}, "top": {"r²SCAN+rVV10": {"a_b_c_A": [5.291, 5.062, 5.129], "angles_deg": [87.6, 90.1, 90.0], "volume_per_cation_site_A3": 34.32, "by_element": {"Ba": {"coordination": 6.9, "bond_A": 2.599, "bader_charge_e": 1.53}, "Zr": {"coordination": 6.5, "bond_A": 2.142, "bader_charge_e": 2.68}, "O": {"coordination": 3.3, "bond_A": 2.14, "bader_charge_e": -1.34}}, "mean_anion_shifts_from_fluorite_A": {"tetragonal_along_a": 0.342, "polar_along_c": 0.416, "antipolar_along_c": 0.416}, "mean_stress_in_the_plane_GPa": 0.7}, "gap_eV": {"r²SCAN+rVV10": 4.23, "HSE06": 5.3}}}, "changes": {"from": "ZrO2 with Ba on 3.12% of the cation sites and compensating vacancies on 1.56% of the O sites, stress-free", "the barrier to uniform reversal with the layers changing roles, in meV per formula unit": {"r²SCAN+rVV10": 3.4, "r²SCAN": 1.7, "PBEsol": 3.0, "LDA": 5.1, "HSE06": 1.6, "methods_agree_on_the_sign": "too close to tell"}, "the barrier to uniform reversal across the cation planes, in meV per formula unit": {"r²SCAN+rVV10": 2.6, "r²SCAN": 2.8, "PBEsol": 1.8, "LDA": 1.7, "HSE06": 2.2, "methods_agree_on_the_sign": "too close to tell"}, "the barrier on the lowest free path found, in meV per formula unit": {"r²SCAN+rVV10": -11.3, "r²SCAN": -8.2, "PBEsol": -11.6, "LDA": -8.5, "HSE06": -3.5, "methods_agree_on_the_sign": "yes", "note": "The two paths lead to different reversed states, by different routes, which the methods can rank differently."}, "the polarisation that reverses across the cation planes, in μC/cm²": {"r²SCAN+rVV10": -0.1, "r²SCAN": 0.0, "PBEsol": -0.1, "LDA": 0.0, "methods_agree_on_the_sign": "too close to tell"}}, "r²SCAN+rVV10_structure_at_the_top_with_the_layers_changing_roles": {"cell_A": [[10.583, 0.0, 0.0], [0.0, 10.125, 0.0], [0.158, -0.082, 10.261]], "fractional_positions": {"Ba": "0.9835 0.9775 0.9971", "Zr": "0.0106 0.9987 0.5318; 0.9850 0.2451 0.2690; 0.9910 0.2655 0.7800; 0.0130 0.4990 0.0360; 0.0104 0.4890 0.5218; 0.9874 0.7584 0.2812; 0.0178 0.7297 0.7550; 0.2321 0.9957 0.2714; 0.2487 0.0061 0.7674; 0.2569 0.2497 0.0291; 0.2586 0.2567 0.5225; 0.2410 0.4980 0.2760; 0.2484 0.4955 0.7839; 0.2631 0.7563 0.0302; 0.2577 0.7589 0.5248; 0.5116 0.0018 0.0242; 0.5057 0.9936 0.5264; 0.4878 0.2490 0.2724; 0.4930 0.2545 0.7719; 0.5060 0.4997 0.0269; 0.5067 0.4918 0.5271; 0.4923 0.7534 0.2783; 0.4974 0.7432 0.7651; 0.7361 0.0034 0.2754; 0.7425 0.0213 0.7622; 0.7519 0.2608 0.0324; 0.7610 0.2649 0.5300; 0.7388 0.4985 0.2834; 0.7506 0.5140 0.7836; 0.7475 0.7457 0.0364; 0.7617 0.7639 0.5338", "O": "0.1574 0.1189 0.1340; 0.0741 0.1080 0.3743; 0.1714 0.1021 0.6065; 0.1015 0.1230 0.8468; 0.1011 0.3674 0.1541; 0.1475 0.3708 0.4018; 0.1085 0.3669 0.6480; 0.1501 0.3683 0.9026; 0.1703 0.6037 0.1247; 0.0834 0.6135 0.3815; 0.1573 0.6190 0.6415; 0.0979 0.6093 0.8847; 0.1158 0.8503 0.1600; 0.1438 0.8706 0.4056; 0.1119 0.8692 0.6478; 0.1723 0.8594 0.8853; 0.4110 0.1445 0.1218; 0.3284 0.1442 0.3693; 0.4089 0.1363 0.6309; 0.3456 0.1348 0.8820; 0.3527 0.3852 0.1497; 0.3974 0.3833 0.4015; 0.3568 0.3811 0.6515; 0.4013 0.3822 0.8996; 0.4134 0.6433 0.1317; 0.3325 0.6417 0.3785; 0.4066 0.6332 0.6290; 0.3518 0.6318 0.8831; 0.3564 0.8924 0.1466; 0.3936 0.8832 0.4011; 0.3629 0.8783 0.6486; 0.4280 0.8757 0.8978; 0.6529 0.1172 0.1323; 0.5739 0.1042 0.3734; 0.6524 0.1253 0.6221; 0.5932 0.1254 0.8786; 0.6003 0.3688 0.1498; 0.6452 0.3662 0.4030; 0.6090 0.3781 0.6551; 0.6526 0.3886 0.9042; 0.6557 0.6094 0.1404; 0.5805 0.6097 0.3831; 0.6579 0.6269 0.6418; 0.6046 0.6369 0.8963; 0.5986 0.8656 0.1447; 0.6460 0.8659 0.4013; 0.6124 0.8787 0.6548; 0.7074 0.9022 0.9149; 0.8891 0.1478 0.1355; 0.8250 0.1432 0.3812; 0.9083 0.1442 0.6290; 0.8389 0.1569 0.8731; 0.8503 0.3921 0.1518; 0.8959 0.3825 0.4023; 0.8573 0.3921 0.6546; 0.8995 0.4032 0.9014; 0.9128 0.6421 0.1298; 0.8294 0.6424 0.3839; 0.9112 0.6367 0.6232; 0.8531 0.6723 0.8750; 0.8406 0.8692 0.1676; 0.8948 0.8854 0.4119; 0.8673 0.8857 0.6701"}}, "run_times": ["tighter r²SCAN+rVV10 relaxations of the phases in our DFT code, 6 runs (95 atoms): 66 to 269 s each on 8 vCPUs (AMD EPYC, Intel Xeon).", "one route's r²SCAN+rVV10 relaxations and elastic bands in our DFT code, with starts and steps from PET-MAD, 3 runs (95 atoms): 678 to 1,769 s each on 8 vCPUs (AMD EPYC, Intel Xeon).", "a search for paths with PET-MAD, and its r²SCAN+rVV10 saddles in our DFT code, 2 runs (95 atoms): 1,147 to 1,180 s each on 16 vCPUs (AMD EPYC, Intel Xeon).", "r²SCAN+rVV10 single points in our DFT code, with a search for lower electronic states and Bader charges (95 atoms): 1,730 s on 8 vCPUs (Intel Xeon).", "the phases, bands and saddle relaxed again in r²SCAN, in our DFT code, with steps from PET-MAD (95 atoms): 1,929 s on 8 vCPUs (Intel Xeon).", "tighter r²SCAN relaxations of the phases in our DFT code (95 atoms): 331 s on 8 vCPUs (Intel Xeon).", "r²SCAN single points in our DFT code, with a search for lower electronic states (95 atoms): 980 s on 8 vCPUs (Intel Xeon).", "the phases, bands and saddle relaxed again in PBEsol, in our DFT code, with steps from PET-MAD (95 atoms): 1,053 s on 8 vCPUs (Intel Xeon).", "tighter PBEsol relaxations of the phases in our DFT code (95 atoms): 566 s on 8 vCPUs (Intel Xeon).", "PBEsol single points in our DFT code, with a search for lower electronic states (95 atoms): 167 s on 8 vCPUs (Intel Xeon).", "the phases, bands and saddle relaxed again in LDA, in our DFT code, with steps from PET-MAD (95 atoms): 1,409 s on 8 vCPUs (Intel Xeon).", "tighter LDA relaxations of the phases in our DFT code (95 atoms): 170 s on 8 vCPUs (Intel Xeon).", "LDA single points in our DFT code, with a search for lower electronic states (95 atoms): 214 s on 8 vCPUs (Intel Xeon).", "HSE06 single points in our DFT code, with a search for lower electronic states (95 atoms): 2,238 s on 16 vCPUs (Intel Xeon).", "r²SCAN+rVV10 single points in our DFT code, with a search for lower electronic states and Berry phases (95 atoms): 2,364 s on 8 vCPUs (AMD EPYC 9755).", "r²SCAN single points in our DFT code, with a search for lower electronic states and Berry phases (95 atoms): 1,713 s on 8 vCPUs (Intel Xeon).", "PBEsol single points in our DFT code, with a search for lower electronic states and Berry phases (95 atoms): 230 s on 8 vCPUs (AMD EPYC).", "LDA single points in our DFT code, with a search for lower electronic states and Berry phases (95 atoms): 518 s on 8 vCPUs (Intel Xeon)."]}